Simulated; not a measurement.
{"formula": "CaRhZnGa2", "space_group": "I-4m2", "property": "orbital make-up of the electronic states", "method": {"name": "r²SCAN, with Löwdin's projections of the states", "program": "our DFT code", "known_error": "In our tests on 61 crystals, our DFT code and VASP agreed within 0.05 eV on a centre and 1 point on a share nine times in ten, but another choice of orbitals often changes a share by 10 to 60% of itself, and typically moves a centre by 0.1 eV, or by 0.3 for an early metal's d and 0.7 for a metal's p."}, "notes": ["Our DFT code projects the states on free atoms' orbitals, made orthogonal by Löwdin's method, and our own script averages over energy, so counts and shares are approximate.", "A shell's centre is the mean energy of the middle 80% of its filled states, over all its element's atoms, and its marks are the means around their 10% and 90% points. Its count includes its share of the bonds, so a formally empty shell has one too.", "In our tests against measurement (in arXiv:1505.05245 and arXiv:2007.11150), r²SCAN put the d states of Zn and Cd 1.6 to 3.2 eV too high.", "Energies are from the Fermi level, and states are counted down to −12 eV, or −17 for Zn 3d, Ga 4s and Ga 4p. A shell may have gaps between its marks, so its centre is a mean and needn't be a level. Weight in a distant band can pull a mark far out, and the centre too.", "Densities of states are of both spins, and are converged to about 5%, except beside narrow peaks and in dips. Those at the Fermi level are averaged over about 0.1 eV, so beside a steep edge they take in its tail.", "The rest of the states lies in shells that aren't named, such as most elements' outer s, or in no orbital, as between the atoms. Most metals' empty p shells aren't projected on, so their neighbours' counts and shares take in part of that weight.", "The empty d shell of Ca is projected on for the shares, and not for the counts.", "The d shell of Ca is wide enough to take in part of the neighbours' states, so its weight at the Fermi level can be too high."], "structure": {"cell": {"a": 4.122, "c": 10.741}, "sites": [["Ca", "2a", 0, 0, 0], ["Rh", "2c", 0, 0.5, 0.25], ["Zn", "2d", 0, 0.5, 0.75], ["Ga", "4e", 0, 0, 0.3812]], "relaxed_in": "r²SCAN", "starting_structure": "a calculated one from the Open Quantum Materials Database"}, "values": {"filled_shells": {"Rh 4d": {"electrons_per_atom": 8.5, "centre_eV": -2.36, "lower_mark_eV": -3.9, "upper_mark_eV": -0.8}, "Zn 3d": {"electrons_per_atom": 9.9, "centre_eV": -7.62, "lower_mark_eV": -8.0, "upper_mark_eV": -7.2}, "Ga 4s": {"electrons_per_atom": 1.3, "centre_eV": -6.83, "lower_mark_eV": -8.9, "upper_mark_eV": -2.3}, "Ga 4p": {"electrons_per_atom": 2.7, "centre_eV": -2.77, "lower_mark_eV": -6.5, "upper_mark_eV": -0.4}}, "states_at_the_fermi_level_per_eV_per_atom": 0.5, "mean_states_per_eV_per_atom_in_ranges_from_the_fermi_level": {"−1.5 to 0 eV": 0.48, "−0.3 to 0 eV": 0.51, "0 to 0.3 eV": 0.5, "0 to 1.5 eV": 0.44}, "shares_at_the_fermi_level_percent": {"Ga 4p": 40, "Rh 4d": 29, "Ca 3d": 16, "Ga 4s": 4, "Zn 3d": 1, "the rest": 11}, "states_at_the_fermi_level_per_eV_per_atom_of_its_element": {"Ca 3d": 0.4, "Rh 4d": 0.73, "Zn 3d": 0.019, "Ga 4s": 0.051, "Ga 4p": 0.5}}, "ground_state": {"method": "r²SCAN", "program": "our DFT code", "energy_above_hull_meV_per_atom": 75, "magnetic_order": "none"}, "notes_on_the_results": {"notes": ["Within 1.5 eV of the Fermi level the density of states, per eV and atom and averaged over about 0.1 eV, is highest (0.69) at −0.60 eV. It stays above half of that from −1.03 to +1.38 eV. Within 1.5 eV of the Fermi level it is lowest (0.26) at −1.20 eV."]}, "run_times": {"this_property": ["Our DFT code, r²SCAN single point with density of states, 2 runs (5 atoms, 9×9×9 k-mesh, 17×17×17 k-mesh for the density of states): 54 to 58 s each on 4 vCPUs (AMD EPYC).", "Of these, the runs added for the analysis of the shells (methods run: r²SCAN) used 3.9 vCPU-minutes.", "Of these, the runs added for the analysis of the Fermi level (methods run: r²SCAN) used 3.6 vCPU-minutes.", "A calculation may also rest on runs that weren't added for it."]}}